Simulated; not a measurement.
{"formula": "CuI", "space_group": "F-43m", "property": "sound speeds, the Debye temperature, and rough estimates of the thermal conductivity", "method": {"name": "Christoffel's equation for sound, starting from the crystal as relaxed in vdW-DF3-opt2", "program": "VASP 6.6.1", "run_in": "vdW-DF3-opt2", "by_quantity": ["Debye temperature, longitudinal speed of sound, transverse speed of sound: vdW-DF3-opt2, from the elastic constants"], "in_general": "The elastic constants, from strained cells in the ground state's own method, give the speeds and the Debye temperature. Cahill's model gives the conductivity of a glass, and Slack's formula a rough one for the crystal, with no scattering calculated and the anharmonicity guessed from Poisson's ratio. In our test on 51 measured crystals, with r²SCAN's elastic constants, Slack's was typically off by a factor of 2.6, either way. The ground state's own program gives the stresses. Our own scripts fit the elastic constants to them, and apply the published formulas."}, "values": {"longitudinal_sound_speed_of_a_polycrystal_in_km/s": 3.29, "shear_sound_speed_of_a_polycrystal_in_km/s": 1.57, "Debye_mean_of_the_sound_speeds_in_km/s": 1.74, "highest_sound_speed_in_any_direction_in_km/s": 3.51, "lowest_sound_speed_in_any_direction_in_km/s": 1.18, "acoustic_impedance_of_a_polycrystal_in_MRayl": 19.1, "Debye_temperature_from_the_elastic_constants_in_K": 172, "least_lattice_thermal_conductivity_at_300_K_by_Cahill's_model_in_W/(m_K)": 0.38, "lattice_thermal_conductivity_at_300_K_by_Slack's_formula_in_W/(m_K)": 2.0}, "structure": {"cell": {"a": 6.019}, "sites": [["Cu", "4a", 0, 0, 0], ["I", "4c", 0.25, 0.25, 0.25]], "relaxed_in": "vdW-DF3-opt2", "starting_structure": "a measured one from the Crystallography Open Database"}, "notes_on_the_results": {"notes": ["Sound, from the elastic constants by VASP's vdW-DF3-opt2: in a polycrystal 3.29 km/s lengthwise and 1.57 in shear, from a bulk modulus of 43.9 GPa, a shear modulus of 14.2 GPa and a density of 5.80 g/cm³. Its acoustic impedance is 19.1 MRayl.", "The three waves' speeds in km/s are 3.07, 1.90 and 1.90 along a. Over all directions they range from 1.18 to 3.51.", "Debye temperature: 172 K, from a mean speed of 1.74 km/s, which is over the single crystal's directions and weights the slowest waves most.", "Cahill's model gives 0.38 W/(m K) at 300 K for the conductivity that its lattice would have as a glass, which is roughly the least that it could have.", "Slack's formula gives 2 W/(m K) at 300 K, for 2 atoms in the primitive cell and a Grüneisen parameter of 2.16, which is only guessed from Poisson's ratio, 0.35. No scattering of phonons was calculated."]}, "run_times": {"this_calculation": ["The learned potential PET-OMat, finite-difference Hessian to precondition DFT's relaxation, 2 runs (2 atoms): 8 s each on 4 vCPUs (AMD EPYC).", "VASP, vdW-DF3-opt2 relaxation in a fixed cell for the elastic constants, 2 runs (2 atoms, 7×7×7 k-mesh, 2 steps): 34 s each on 16 vCPUs (AMD EPYC).", "Together these used 19 vCPU-minutes."]}}